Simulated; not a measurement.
{"film": "amorphous In–Zn oxide (In:Zn = 1:1)", "defect": "one added H", "method": "Plane-wave PAW DFT in VASP 6.6.1, with the potentials In_d, Ga_d_GW, Zn, O and H, at 450 eV, in a periodic amorphous cell of about 72 metal atoms, made self-consistent at the one k-point (¼, ¼, ¼). Each run begins with a rough one in PBEsol, which in a charged cell gives a BRMIX warning, as it starts from neutral atoms. Every run is a single point at a structure that r²SCAN relaxed in our DFT code, in a cell that a learned potential had quenched. A defect's structure is a minimum from a search about one site. It needn't be the lowest there, nor its charge the stable one. The cell has one defect for about 100 O, and a uniform background cancels any charge. Its O are matched to the perfect film's by the least movement, which also names any vacant site, and a distance from the defect is from the nearest of that site and its H. r²SCAN and LAK are meta-GGAs, and HSE06 is a screened hybrid. A shift is a core electron's binding energy, as XPS sees it, less its element's mean in the perfect cell. An initial-state shift has no hole, and is that of the depth of r²SCAN's 1s level, for the metals too. A shift with the hole comes from the cost in total energy of taking an electron from one atom's O 1s, In 3d, Ga 2p or Zn 2p shell and out of the cell, while the valence electrons relax, without spin, and the atoms and the other core electrons are held. That cost less the 1s level's depth is set against its mean over eight O, or two atoms of that metal, drawn at random from the perfect cell, and the difference is added to the initial-state shift. A defect's cell is aligned with the perfect one on the levels of the half of the atoms that lie furthest from the defect. The atoms described are any hydroxyl's O, the nearest metal to any H on metal and, where electrons are trapped, the nearby metal or pair of metals whose spheres gain most s electrons in r²SCAN. Beside an H, those must also match the metals that hold the electrons in our DFT code. If that leaves no O or no metal, the most changed one is added, which is that within 4 Å whose 1s level the defect moves most, up or down. In, Ga and Zn count as bonded to O within 2.65, 2.35 and 2.5 Å, and to H within 2.45, 2.2 and 2.25, and H to O within 1.3.", "film's_making": "The film is modelled by 7 cubic, periodic and stoichiometric cells of 162 atoms, with no surface and no hydrogen of their own. A learned potential cooled each from a melt, at 10 K/ps from 1,900 to 700 K, at no pressure. 5 more of this film's cells were dropped for beginning to crystallise. r²SCAN relaxed the cells to zero pressure, though a cube keeps a shear stress of about 1 GPa, and aged them: it put a vacancy (neutral, and +2) or a proton at each O, or a hydride beside each metal atom, relaxed, undid that and relaxed again, and kept any form that was over 0.04 eV lower with no O–O or metal–metal bond. A wider search can still find lower ones. A sputtered or ALD film isn't made so, and its structure may differ.", "known_errors": "An initial-state shift can have the wrong sign beside a defect: in our first 450 or so defects, r²SCAN's hole added 0.4 to 1.0 eV at a hydroxyl, and took 0.3 to 1.0 eV from a metal with trapped electrons, 0.2 ± 0.1 from a hydride's metal and 0.1 ± 0.2 from an O beside a vacancy. Beside a charged defect that was alone, with no free carriers, the shifts would be roughly 0.2 eV higher for each positive charge and lower for each negative one, which can be 100% of them, and that isn't added. The few drawn atoms leave the zero of the shifts with a hole unsure by about 0.04 eV, or 8% of a shift of 0.5 eV. In five defects' cells, a cutoff of 600 eV or four k-points moved r²SCAN's shifts by at most 0.01 eV, or 2% of their mean size. Between gases, such shifts were within about 5% of those of PySCF with all electrons, though each metal had only two or three gases. No larger cell was tried, and no second code has repeated a film.", "lab_check": "Against hydroxyls' measured O 1s shifts in eight crystalline hydroxides and oxyhydroxides, r²SCAN's were 14% (0.16 eV) off on average, mostly too small, which passes our bar of 25%. LAK's and HSE06's were 12% off. In amorphous InGaZnO₄, ZnGa₂O₄ and ZnAl₂O₄, seven separations of O 1s from a metal's line, less the same in that metal's own oxide, were 92% (0.23 eV) off in r²SCAN, which misses that bar, though the sources themselves scatter by 0.1 to 0.3 eV. The shifts of metal–metal bonds in GaSe and InSe had the right sign and were 33% too small, but are too few for a test. No shift at a vacancy or a hydride was checked.", "series": "XPS shifts: added H atoms in amorphous In–Zn oxide (In:Zn = 1:1)", "cell": {"name": "cell 5, site 127", "atoms_with_no_defect": "In36 Zn36 O90", "side_Å": 12.79, "film's_density_g/cm³": 6.32}, "charge": "−1", "hydrogen_is": "a hydroxyl", "atoms_within_4_Å_of_the_defect_or_described_below,_by_their_numbers_in_this_cell,_xyz_in_Å": "H 162: 0.00 0.00 0.00; O 110: -0.45 -0.74 -0.45; O 127: 1.46 1.13 0.73; Zn 55: 2.48 0.09 -0.49; O 133: -0.88 -0.16 2.40; In 30: -1.20 -1.89 1.30; In 2: -2.27 -0.27 -1.53; Zn 51: 0.89 2.63 -0.23; O 126: -3.00 1.21 0.16; O 145: -2.98 -1.71 0.10; O 100: 2.51 -0.27 -2.34; In 32: 2.44 -1.64 1.88; In 7: -2.51 1.15 2.19; O 125: -1.92 1.55 -2.52; O 153: 0.97 2.62 -2.22; Zn 68: 1.89 -3.07 -0.11; O 81: -0.82 3.59 -0.25; Zn 46: 1.74 1.24 -3.30; In 12: 2.38 1.88 2.54", "about_this_form": ["In r²SCAN this form's highest filled level lies over the conduction edge or within 0.3 eV of it, so in a larger cell the band may take its electrons.", "Its H is bonded as at charge +1, and metals nearby trap the two further electrons. Except in Ga-rich films with no In, such forms nearly always lie over their site's form at +1 in HSE06, even with the Fermi level at the conduction edge.", "The film doesn't go back once this defect is undone, so its changes include a lasting rearrangement."], "atoms": [{"line": "O 1s of atom 110", "is": "a hydroxyl's O", "neighbours_(and_how_many_O_each_metal_has)": "In at 2.16 Å (6 O), In at 2.22 Å (5 O); H at 0.978 Å", "from_the_defect_Å": 0.98, "in_the_perfect_film": "Zn at 1.94 Å (4 O), Zn at 2.03 Å (4 O), In at 2.14 Å (5 O), In at 2.16 Å (5 O)", "moved_from_there_Å": 2.14, "initial-state_shift_in_r²SCAN_eV": 0.45, "of_which_the_change_from_the_perfect_film_eV": 0.38, "shift_with_the_hole_eV": {"r²SCAN": 1.13, "LAK": 1.29, "HSE06": 1.15}}, {"line": "In 3d of atom 32", "is": "a metal with a share of the trapped electrons", "neighbours": "O at 2.08, 2.14, 2.31 and 2.39 Å; nearest metal Zn at 2.51 Å", "from_the_defect_Å": 3.5, "in_the_perfect_film": "O at 2.07, 2.10, 2.14, 2.19 and 2.20 Å; nearest metal Zn at 2.92 Å", "moved_from_there_Å": 0.38, "s_electrons_gained_in_r²SCAN": 0.16, "initial-state_shift_in_r²SCAN_eV": 0.09, "of_which_the_change_from_the_perfect_film_eV": 0.05, "shift_with_the_hole_eV": {"r²SCAN": -0.41, "LAK": -0.48, "HSE06": -0.5}}, {"line": "Zn 2p of atom 68", "is": "a metal with a share of the trapped electrons", "neighbours": "O at 1.91, 2.00 and 2.09 Å; nearest metal In at 2.51 Å", "from_the_defect_Å": 3.61, "in_the_perfect_film": "O at 1.91, 1.94, 1.94 and 2.03 Å; nearest metal In at 2.92 Å", "moved_from_there_Å": 0.21, "s_electrons_gained_in_r²SCAN": 0.06, "initial-state_shift_in_r²SCAN_eV": 0.76, "of_which_the_change_from_the_perfect_film_eV": 0.78, "shift_with_the_hole_eV": {"r²SCAN": -0.03, "LAK": -0.1, "HSE06": -0.11}}], "other_atoms_within_4_Å": {"columns": "the atom (and its neighbours), its distance from the defect in Å, its initial-state shift in r²SCAN, and the change in that from the perfect film, in eV", "rows": ["O 127 (InZn2) 1.98 -0.09 0.56", "Zn 55 (3 O, was 4 O) 2.53 0.69 0.98", "O 133 (In3) 2.56 -0.01 0.22", "In 30 (5 O) 2.59 0.22 0.32", "In 2 (6 O, was 5 O) 2.75 0.05 -0.19", "Zn 51 (4 O) 2.78 -0.10 0.13", "O 126 (In4) 3.23 0.35 0.22", "O 145 (In4, was In3) 3.44 0.19 -0.01", "O 100 (InZn3, was InZn2) 3.44 0.31 0.52", "In 7 (5 O, was 6 O) 3.52 0.20 0.07", "O 125 (In3) 3.52 0.09 0.11", "O 153 (InZn3) 3.57 -0.15 0.21", "O 81 (In3Zn) 3.69 0.41 0.07", "Zn 46 (4 O) 3.93 0.10 0.34", "In 12 (5 O) 3.95 -0.04 0.11"]}, "initial-state_shifts_in_r²SCAN_of_the_cell's_89_O_other_than_a_hydroxyl's": {"mean_change_from_the_perfect_film_of_the_8_within_4_Å_eV": 0.24, "greatest_eV": {"here": 0.54, "at_the_same_sites_in_the_perfect_film": 0.54}, "number_over_+0.8_eV": {"here": 0, "at_the_same_sites_in_the_perfect_film": 0}}, "rough_addition_to_the_shifts_beside_the_defect_if_it_were_alone,_with_no_background_or_free_carriers,_as_a_point_charge_in_the_film's_calculated_static_permittivity_eV": -0.18, "mean_seconds_for_one_hole_on_16_vCPUs,_with_the_last_two_starting_from_r²SCAN's_orbitals": {"the start in PBEsol": 183, "r²SCAN": 454, "LAK": 411, "HSE06": 2067}, "run_times": ["r²SCAN ground state, with core levels and field gradients, in VASP, 2 runs (162 to 163 atoms): 830 to 1,143 s each on 16 vCPUs (AMD EPYC).", "single points with a core hole in r²SCAN, then LAK, then HSE06, in VASP, 3 runs (163 atoms): 2,605 to 3,661 s each on 16 vCPUs (AMD EPYC).", "LAK ground state, with core levels and field gradients, in VASP (163 atoms): 963 s on 16 vCPUs (AMD EPYC).", "HSE06 ground state, with core levels and field gradients, in VASP (163 atoms): 2,489 s on 16 vCPUs (Intel Xeon)."]}